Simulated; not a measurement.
{"formula": "V6MnCo", "space_group": "P4/mmm", "property": "magnetic ground state among collinear orders", "method": {"name": "r²SCAN", "program": "dft", "known_error": "On metals of V to Ni other than oxides and halides in our tests, it told rightly whether a magnet has a net moment or is an antiferromagnet in 82 of 96, made strong magnets' net moments 14% too large on average, and gave moments to 13 of 22 that have no magnetic order. Its competing phases and elements may have used any of our builds. Put on one zero, their energies agreed within 0.13 meV per atom in nine of ten, but about one magnetic run in fifty ended in another state."}, "notes": ["The moments are spins alone, and a site's is that within a sphere whose radius is about 0.4 of its atom's shortest bond.", "A label such as V1 counts that element's sites, in the structure's order.", "Moments that are too large can reverse the polarisation's sign, as they do in iron.", "r²SCAN puts the magnetic metals Cr, Fe and Co too low in energy beside many of their compounds, so one that has been made can seem unstable, most of all where that element is among its competing phases.", "In our tests r²SCAN made most magnetic metals' net moments too large, a few by over half. A weak moment can be several times too large, and even a large one may not be real."], "caution": "Some of these results are doubtful; see the notes after them.", "structure": {"cell": {"a": 4.13, "c": 5.855}, "sites": [["V", "1a", 0, 0, 0], ["V", "1d", 0.5, 0.5, 0.5], ["V", "4i", 0, 0.5, 0.2514], ["Mn", "1b", 0, 0, 0.5], ["Co", "1c", 0.5, 0.5, 0]], "relaxed_in": "r²SCAN", "starting_structure": "a calculated one from the Open Quantum Materials Database"}, "values": {"magnetic_order": "ferrimagnetic", "kind_of_order_is_decided_in_this_method": true, "net_moment_μB_per_formula_unit": 1.39, "magnetisation_T": 0.16, "site_moments_μB": {"V1": 0.96, "V2": [1.03, 0.81], "V3": -0.59, "Mn": 1.57, "Co": [1.07, -0.21]}, "spin_polarisation_at_fermi_level_percent": -56, "list_of_orders": [{"order": "spins opposed in all of the V2–V3 pairs at 2.53 Å, all of the Co–V3 pairs at 2.54 Å, none of the V2–V2 pairs at 4.13 Å and none of the Co–Co pairs at 4.13 Å (1.0 μB on Co)", "energy_meV_per_magnetic_atom": 0}, {"order": "spins opposed in all of the V2–V2 pairs at 4.13 Å and all of the Co–Co pairs at 4.13 Å (0.5 μB on only 1/6 of the V, no moment on Mn and 0.9 μB on Co)", "energy_meV_per_magnetic_atom": 9.5}, {"order": "spins opposed in all of the Co–Co pairs at 4.13 Å (no moment on V and no moment on Mn)", "energy_meV_per_magnetic_atom": 12.6}]}, "ground_state": {"method": "r²SCAN", "program": "dft", "energy_above_hull_meV_per_atom": 51}, "notes_on_the_results": {"notes": ["By their coarse meshes of k-points, the list's energies can be several meV off.", "The polarisation is averaged over about 0.1 eV, and is negative since it favours the minority spin.", "Spins are opposed in all of the Mn–V3 pairs at 2.53 Å and in all of the V2–V3 pairs at 2.53 Å.", "This is the lowest state found from 72 collinear starts. The list's distances and energies, per magnetic atom, are from rougher runs with fewer k-points, on the structure relaxed from parallel spins. The order that ends lowest has all of V2–V3 at 2.53 Å, half of Co–V3 at 2.54 Å, none of V2–V2 at 4.13 Å and all of Co–Co at 4.13 Å opposed. With the two compared states relaxed and with the full k-points, this state lies 0.8 meV per magnetic atom below the state that parallel spins led to. The order that is lowest in the list ends 0.8 meV per magnetic atom above this one. Some spins of a parallel start turned over by themselves, so there is no relaxed parallel state to compare with. The list leaves out the state without moments, which lies at +12.9. The atoms that count as magnetic here are all of the V, all of the Mn and half of the Co."]}}